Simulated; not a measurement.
{"material": "amorphous Al₀.₇Ta₀.₃O₁.₈ on SiGe₃", "family": "amorphous insulators on silicon, germanium and other cubic channels", "design": {"channel": "SiGe3", "host": "Al", "guest": "Ta", "share": 0.3, "nitrogen": 0}, "what": "band alignment of amorphous Al₀.₇Ta₀.₃O₁.₈ and SiGe₃(001), as the mean of 10 stacks", "method": "A stack is periodic, with two abrupt interfaces on SiGe₃(001), and has no native oxide, interlayer or hydrogen. No fixed charge is added. The insulator has just enough extra anions to take the electrons of the faces' cut bonds. The channel is an unstrained, ordered cell of eight atoms, and not a random alloy. The insulator was melted and quenched between the faces by the learned potential PET-MAD, with every mass set to 25 u, under restraints that keep the channel whole, its back bonds free of anions, the anions apart and the film unpolarised. Then r²SCAN relaxed it for up to about eight steps at one k-point, with the channel's inner planes held, and lined up the two sides by the potentials at their atoms. The insulator's edges are medians over 6 cells of the glass alone, which PET-MAD quenched and r²SCAN relaxed. They are from PBE0 with 1/ε∞ of exact exchange, in one snapshot of PET-MAD's zero-point and 300 K vibrations. The channel's edges are HSE06's at r²SCAN's lattice, with the valence edge raised as spin–orbit coupling raises r²SCAN's. The code is our DFT code, but for the channel's lattice and spin–orbit shift and the glass's ε∞, which are VASP's. VASP is version 6.6.1, in our patched build r9 for the channel, and our patched build r10 for the permittivity. Stacks and cells of the glass are tested by their structures, with limits of our own, and those that fail are left out of the means. A stack fails if no chain of bonds leads through its insulator, if it holds a molecule of N₂, or if it partly crystallised. A cell of the glass fails for either of the last two reasons, and also counts as partly crystallised if neighbouring cations' bond-order vectors q₆ overlap by over 0.5 on average. One with a bond between two anions is also run in r²SCAN on 2×2×2 k-points, and fails unless it has a gap of at least 0.5 eV there. Any that fail several tests are counted under only one. The method's own check against measurements was made without these tests. In 6 of the 6 cells of the glass that count, the conduction edge passes over a different number of empty levels in the snapshot than at rest, so its shift with the vibrations is partly a change of level. PET-MAD gives forces in two ways, as the gradient of its energy and by a quicker direct prediction, which needn't agree with it. The glass alone was quenched with the gradient. The stacks, and the glasses in the method's own check against measurements, were quenched with the direct forces. On average, the middles of the stacks' films are 96% as dense as the glass. In 3 of the 10 stacks that count, the potential bends inside the channel as if that had lost electrons to the film. The optical permittivity is from r²SCAN in VASP.", "check_against_measurements": {"summary": "This method failed its check, against internal photoemission from one group on 12 channels and photoemission from seven groups on silicon. Between channels, a change in the insulator's conduction edge over the channel's valence edge was 0.68 eV off (root mean square), where 0.5 was allowed and predicting no change gives 0.70. A change of insulator was 0.69 eV off for electrons, against 0.64, and 0.87 for holes, against 0.92. Without silica, both were about twice as far off as predicting no change. Against internal photoemission, the conduction edges of insulators other than silica lay 0.5 eV too low on silicon, on average, and 0.5 eV too high on germanium. Barriers for holes were 0.7 eV too high on average, and Al₂O₃'s and HfO₂'s on silicon 0.9 to 2.3 eV too high. Nine of the alloy channels weren't compared, SiGe among them. The channel's gap, which the barrier for electrons subtracts, is unchecked, as are the density, the permittivity and the bonds.", "properties": {}}, "caveats": ["The potential feels no long-range field, and it sets where the ions near the interface end up, and so the interface's dipole. Melting eight pairs again in r²SCAN moved their mean barriers by up to 0.7 eV, and the standard errors leave that out.", "A stack has a gap if r²SCAN gives it over 0.3 eV at its one k-point. The others are averaged in, and the mean is unsound if they are the majority.", "By our own rule, a cell is partly crystallised if its cations' strongest Bragg peak is over half a perfect crystal's. Glassy ones have 0.15 to 0.4 of it, and some lie between.", "The hybrid's gaps of these glasses can miss those of real films by about 2 eV either way. Silica's is 9.9 eV against a measured 8.9 (Afanas'ev and Stesmans, 2000)."], "percent_of_stacks_with_a_gap": 90.0, "channel_gap_ev": 0.817, "values": {"electron_barrier_ev": 2.43, "hole_barrier_ev": 3.567, "insulator_gap_ev": 6.814, "density_g_cm3": 4.653, "optical_permittivity": 3.093}, "standard_errors_of_sampling": {"electron_barrier_ev": 0.16, "hole_barrier_ev": 0.19, "insulator_gap_ev": 0.127, "density_g_cm3": 0.071, "optical_permittivity": 0.038}, "standard_deviation_between_stacks_ev": 0.444, "with_the_glass_edges_from": {"r2scan": {"electron_barrier_ev": 1.586, "hole_barrier_ev": 2.12}, "hse06": {"electron_barrier_ev": 1.868, "hole_barrier_ev": 2.916}, "dielectric_dependent_pbe0_at_rest": {"electron_barrier_ev": 2.474, "hole_barrier_ev": 3.768}}, "tests_of_the_structures": {"stacks": {"calculated": 10, "passed": 10}, "cells_of_the_glass": {"calculated": 6, "passed": 6}}, "definitions": "The barrier for holes is the channel's valence edge less the insulator's, and that for electrons is the insulator's conduction edge less the channel's. By our own rule, the glass's valence edge passes over one filled level for every 20 anions, which in oxides usually puts it 0.2 to 0.7 eV under the highest, and with nitrogen can put it further. Its conduction edge passes over up to as many empty levels that are spread over fewer than ten atoms.", "run_times": ["r²SCAN and HSE06 on the channel's crystal in our DFT code (8 atoms): 227 s on 16 vCPUs (AMD EPYC).", "melt and quench of the insulator on the channel with PET-MAD, 10 runs (244 atoms): 523 to 1,383 s each on 16 vCPUs (Intel Xeon).", "r²SCAN relaxation of the stack in our DFT code, 10 runs (244 atoms): 176 to 555 s each on 16 vCPUs (AMD EPYC, Intel Xeon).", "melt, quench and vibrations of the glass with PET-MAD, on its energy's gradient, 6 runs (112 atoms): 3,404 to 3,529 s each on 4 vCPUs (AMD EPYC).", "r²SCAN relaxation of the glass in our DFT code, 6 runs (112 atoms): 133 to 341 s each on 16 vCPUs (AMD EPYC, Intel Xeon).", "levels of the glass in our DFT code, once with HSE06 and twice with dielectric-dependent PBE0, 6 runs (112 atoms): 190 to 817 s each on 16 vCPUs (AMD EPYC, Intel Xeon)."]}